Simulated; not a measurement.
{"molecule": "ZnMeCl", "what": "The cross section and rate for the ionisation of chloro(methyl)zinc by electrons, with its polarisability, in the gas", "formula": "CH3ClZn", "ligands": {"Me": "methyl"}, "about": "Each species is calculated as one molecule in vacuum, in its lowest form found. Molecules are chosen to fill series, and some have never been made.", "series": ["The ions of MMeCl, in the gas", "The ions of ZnClX, in the gas", "The ions of ZnMeX, in the gas", "The ions of ZnMe₂₋ₙClₙ, in the gas"], "method": {"structure": "The lowest form found of the neutral, a singlet, from starts that the learned potential OrbMol-v2 proposed. It was relaxed in ωB97X-D3(BJ), in PySCF.", "cross_section": "The binary-encounter-Bethe (BEB) model of Kim and Rudd (Phys. Rev. A 50, 3954), a formula with no fitted constant, on the binding and kinetic energies of Hartree–Fock orbitals from PySCF 2.15.1. Those are in def2-TZVP. The level with the largest share (99%) of the orbital that ωB97X-D3(BJ)'s ion lacks is moved to ωB97M-V's vertical ionisation energy, as is any that lies above that, and the others keep Hartree–Fock's energies, which are often too deep. The rates depend strongly on those levels, so they're rougher than the peak. It's the total over all the ions that a collision gives, but leaves out excitation followed by autoionisation. Orbitals of like energies are listed together. Atoms beyond Ne have that basis uncontracted, and SBKJC core potentials, after Huo and Kim (Chem. Phys. Lett. 319, 576). Ionisation from those cores is left out.", "on_G₀W₀'s_levels": "The same sum, on ωB97X-D3(BJ)'s orbitals in that basis, with their binding energies from PySCF's G₀W₀ (density-fitted, by analytic continuation), and with no level moved. Each estimates a band of the photoelectron spectrum, without spin–orbit coupling, though beyond about 20 eV a real band often breaks up into satellites. Levels that DFT puts deeper than 40 eV only keep DFT's energies, and are marked so. A level's make-up is Löwdin's, in the free atoms' orbitals.", "dipole_and_polarisability": "ωB97M-V without its VV10 term, in PySCF, with all electrons in x2c-TZVPPall and diffuse functions. The polarisability is the electronic part alone, from the dipole in small static fields."}, "checks_against_measurements": ["On 13 measured peak cross sections of main-group molecules (etchants, CO2 and halides of Si, Ga, Ge and Sn), BEB on Hartree–Fock's levels is off by a mean of 1.54 Å² (20.6%), and it misses the limits that were set beforehand (20% in values, 50% in their differences, and 85% of those with the right sign). Its mean signed error is -9.8%, and its largest is 3.71 Å². Its differences between related molecules are 38% off, and 10 of the 11 that are clearly not zero have the right sign. On those 13, BEB on G₀W₀'s levels is off by 22.7%, and misses the limits too. On 7 more (alcohols, oxides of nitrogen and C2H2), which are too few to judge, the two are off by 12.5% and 20.6%, or 16.1% and 19.5% with a rough value for SiMe4.", "The rates, and the cross sections away from the peak, aren't checked.", "On 240 measured photoelectron bands up to 20 eV, of 50 small closed-shell molecules with no metal (matched in order), G₀W₀ is off by a mean of 0.24 eV (1.6%) and at most 1.0 eV, which passes the limit of 3% that was set beforehand. On 58 measured first bands of closed shells, many with heavy atoms, G₀W₀ is off by a mean of 0.15 eV (1.3%) and at most 0.5 eV, which passes the limit of 3% that was set beforehand. Radicals' aren't checked.", "On 16 measured polarisabilities (of hydrides, halides, three metallocenes and OsO4), ωB97M-V is off by a mean of 0.31 Å³ (3.6%), which passes the limit of 6% that was set beforehand, as do its trends. It had no case like this one, so this counts as unchecked."], "vertical_ionisation_energy_eV": {"ωB97M-V": 11.0, "PBE0-D3(BJ)": 10.78, "r²SCAN-D4": 10.65, "B2GP-PLYP-D3(BJ)": 10.94, "CCSD(T)": 10.99}, "Hartree–Fock_orbitals_[binding_eV,kinetic_eV,electrons]": [[11.3, 29.0, 2, "moved to the ionisation energy"], [11.9, 25.8, 4], [13.5, 32.1, 2], [14.9, 28.4, 4], [21.8, 265.6, 2], [22.4, 299.9, 8], [25.3, 45.1, 2], [28.6, 20.9, 2], [106.9, 151.2, 6], [159.2, 79.2, 2], [305.1, 435.9, 2]], "BEB_cross_section_Å²": {"12 eV": 0.126, "15 eV": 1.15, "20 eV": 3.24, "30 eV": 6.0, "50 eV": 8.31, "70 eV": 8.82, "100 eV": 8.63, "200 eV": 7.04, "500 eV": 4.37, "1000 eV": 2.75}, "its_peak": {"eV": 75, "Å²": 8.83}, "BEB_rate_coefficient_for_Maxwellian_electrons_m³_per_s": {"kT = 2 eV": {"value": 1.6e-16, "with_the_methods'_highest_and_lowest_ionisation_energies": [1.6e-16, 1.7e-16]}, "kT = 3 eV": {"value": 1.5e-15, "with_the_methods'_highest_and_lowest_ionisation_energies": [1.5e-15, 1.6e-15]}, "kT = 5 eV": {"value": 1.1e-14, "with_the_methods'_highest_and_lowest_ionisation_energies": [1.1e-14, 1.1e-14]}, "kT = 10 eV": {"value": 6e-14, "with_the_methods'_highest_and_lowest_ionisation_energies": [6e-14, 6.1e-14]}}, "on_G₀W₀'s_levels": {"G₀W₀_levels_[binding_eV,kinetic_eV,electrons,make-up]": [[11.0, 29.9, 2, "63% C 2p, 22% Cl 3p"], [11.4, 30.1, 4, "97% Cl 3p"], [13.0, 45.7, 2, "61% Cl 3p, 22% Zn 4s"], [14.3, 35.3, 4, "57% C 2p, 37% H 1s"], [17.6, 261.7, 2, "86% Zn 3d"], [17.8, 297.0, 8, "98% Zn 3d"], [22.5, 38.0, 2, "53% C 2s, 40% H 1s"], [24.2, 18.3, 2, "91% Cl 3s"], [91.2, 150.5, 6, "100% Zn 3p", "DFT's"], [138.4, 78.8, 2, "99% Zn 3s", "DFT's"], [279.4, 435.5, 2, "99% C 1s", "DFT's"]], "BEB_cross_section_Å²": {"12 eV": 0.225, "15 eV": 1.36, "20 eV": 3.48, "30 eV": 6.48, "50 eV": 8.96, "70 eV": 9.53, "100 eV": 9.37, "200 eV": 7.75, "500 eV": 4.87, "1000 eV": 3.08}, "its_peak": {"eV": 77, "Å²": 9.55}, "BEB_rate_coefficient_for_Maxwellian_electrons_m³_per_s": {"kT = 2 eV": 1.9e-16, "kT = 3 eV": 1.7e-15, "kT = 5 eV": 1.2e-14, "kT = 10 eV": 6.5e-14}, "agreement": "Its first level, at 11.02 eV, is within 1% of ωB97M-V's vertical ionisation energy without its spin–orbit shift. Its peak is 8% above that on Hartree–Fock's levels, and its rate at kT = 3 eV is 12% above theirs."}, "in_ωB97M-V": {"dipole_moment_D": 2.52, "mean_polarisability_Å³": 7.78}, "atoms_in_ωB97X-D3(BJ)_Å": "Zn 0.000 0.000 0.000; C -0.457 1.049 -1.549; H -1.510 1.338 -1.520; H -0.282 0.480 -2.464; H 0.148 1.958 -1.588; Cl 0.505 -1.152 1.691", "run_times": ["ωB97X-D3(BJ) relaxations of a neutral species, with its vibrations, and its single points in four functionals and with spin–orbit coupling, and its ions at that structure, its Hartree–Fock orbitals and its dipole in small fields, in PySCF (6 atoms): 179 s on 4 vCPUs (AMD EPYC).", "ωB97X-D3(BJ) single points of a neutral and its cation, with the neutral's Hartree–Fock orbitals and G0W0 levels, in PySCF (6 atoms): 22 s on 4 vCPUs (AMD EPYC)."]}